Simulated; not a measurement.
{"series": "on bare Pt(111): MoO₂Cl₂ dissociates at its bond to L", "what_changes": "which ligand L reacts", "about": "These values are gathered from the members' own records, and the series may have further members that aren't given here. A pair of members is compared in the methods that have both. The methods disagree on it if two put it in opposite orders, each by more than any stated margin, and it's otherwise too close to tell if one is within that margin. Signs are counted likewise. A percentage is null where the mean size is within the margin. Agreement between methods doesn't show that they're right.", "quantities": [{"quantity": "the saddle's energy from the gas, in eV", "methods_and_checks": ["Plane-wave PAW DFT on slabs in the DFT code, with no zero-point terms. A learned potential proposed the structures, r²SCAN+rVV10 converged them, and any other method is a single point on those. This sort of step missed our check against measurements. Against 10 barriers from the gas to the dissociation of H₂, CH₄ and NH₃ on elemental metals, derived from experiments, r²SCAN+rVV10 was off by 0.34 eV on average (55% of their mean size), and too low in 9. Of 24 differences over 0.3 eV between those cases, r²SCAN+rVV10 had the right sign in 24, and was off by 0.26 eV (35%) on average. Most of the references are for a rigid face, where ours relaxes. That of H₂ on Ru is on the way in from the gas, where ours is a later saddle. No precursor was checked. RPBE has no dispersion term, so can put a state that dispersion binds, as it does a large adsorbed molecule, far too high. The methods' agreement is therefore also counted without it."], "members": [{"member": "Cl", "note": "Its own record lists a doubt. Its path starts with one bond already parted, for which no saddle was located. Its saddle is very loose, or another motion's.", "r²SCAN+rVV10": -1.61, "rev-vdW-DF2": -1.06, "RPBE": 0.57}, {"member": "O", "note": "Its own record lists a doubt.", "r²SCAN+rVV10": -0.48, "rev-vdW-DF2": -0.02, "RPBE": 1.53}], "agreement": {"margin": 0.03, "all methods but RPBE": {"on_each_member's_sign": {"agree": 1, "disagree": 0, "too_close_to_tell": 1}, "on_each_pair's_order": {"agree": 1, "disagree": 0}}, "all methods": {"on_each_member's_sign": {"agree": 0, "disagree": 2}, "on_each_pair's_order": {"agree": 1, "disagree": 0}}, "rev-vdW-DF2 against r²SCAN+rVV10": {"on_each_member's_sign": {"agree": 1, "disagree": 0, "too_close_to_tell": 1}, "on_each_pair's_order": {"agree": 1, "disagree": 0}, "mean_difference": 0.505, "mean_absolute_difference_as_percent_of_the_mean_size": 48.3, "mean_absolute_difference_in_changes_between_members_as_percent_of_their_mean_size": 8.0}, "RPBE against r²SCAN+rVV10": {"on_each_member's_sign": {"agree": 0, "disagree": 2}, "on_each_pair's_order": {"agree": 1, "disagree": 0}, "mean_difference": 2.09, "mean_absolute_difference_as_percent_of_the_mean_size": 200.5, "mean_absolute_difference_in_changes_between_members_as_percent_of_their_mean_size": 15.0}}}, {"quantity": "the reaction energy, in eV", "methods_and_checks": ["Plane-wave PAW DFT on slabs in the DFT code, with no zero-point terms. A learned potential proposed the structures, r²SCAN+rVV10 converged them, and any other method is a single point on those. This sort of step missed our check against measurements. Against 10 barriers from the gas to the dissociation of H₂, CH₄ and NH₃ on elemental metals, derived from experiments, r²SCAN+rVV10 was off by 0.34 eV on average (55% of their mean size), and too low in 9. Of 24 differences over 0.3 eV between those cases, r²SCAN+rVV10 had the right sign in 24, and was off by 0.26 eV (35%) on average. Most of the references are for a rigid face, where ours relaxes. That of H₂ on Ru is on the way in from the gas, where ours is a later saddle. No precursor was checked. RPBE has no dispersion term, so can put a state that dispersion binds, as it does a large adsorbed molecule, far too high. The methods' agreement is therefore also counted without it."], "members": [{"member": "Cl", "note": "Its own record lists a doubt.", "r²SCAN+rVV10": -1.92, "rev-vdW-DF2": -1.35, "RPBE": 0.2}, {"member": "O", "note": "Its own record lists a doubt.", "r²SCAN+rVV10": -0.95, "rev-vdW-DF2": -0.48, "RPBE": 1.07}], "agreement": {"margin": 0.03, "all methods but RPBE": {"on_each_member's_sign": {"agree": 2, "disagree": 0}, "on_each_pair's_order": {"agree": 1, "disagree": 0}}, "all methods": {"on_each_member's_sign": {"agree": 0, "disagree": 2}, "on_each_pair's_order": {"agree": 1, "disagree": 0}}, "rev-vdW-DF2 against r²SCAN+rVV10": {"on_each_member's_sign": {"agree": 2, "disagree": 0}, "on_each_pair's_order": {"agree": 1, "disagree": 0}, "mean_difference": 0.52, "mean_absolute_difference_as_percent_of_the_mean_size": 36.2, "mean_absolute_difference_in_changes_between_members_as_percent_of_their_mean_size": 10.3}, "RPBE against r²SCAN+rVV10": {"on_each_member's_sign": {"agree": 0, "disagree": 2}, "on_each_pair's_order": {"agree": 1, "disagree": 0}, "mean_difference": 2.07, "mean_absolute_difference_as_percent_of_the_mean_size": 144.3, "mean_absolute_difference_in_changes_between_members_as_percent_of_their_mean_size": 10.3}}}]}